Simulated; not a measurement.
{"formula": "MoSeS", "space_group": "P6_3mc", "property": "shifts of the vibrations at Γ with pressure", "method": {"name": "harmonic modes at Γ, from force constants by displacements in r²SCAN+rVV10, in cells with 2% less and more volume, with the shape and atoms relaxed", "program": "The DFT code, with our own scripts for the modes and their slopes", "known_error": "In our tests on 14 insulators without moments, half of 62 measured slopes, all under 10 cm⁻¹ per GPa, were met within 0.4, and nine in ten within 1.1."}, "notes": ["A Grüneisen parameter is −d ln ν/d ln V, and a slope is that times the frequency over the bulk modulus, both at zero pressure and 0 K.", "Under 50 cm⁻¹ neither a Grüneisen parameter nor a slope counts as a value, since a small error in the forces can change them much.", "In our tests, two codes' Grüneisen parameters differed by up to 0.15 for lines above 170 cm⁻¹, and mostly by up to 0.4 for those from 90 to 150, and none under 90 was compared. For a line near 90 cm⁻¹ that pressure softens fast, they were −5.9 and −4.4.", "Polar modes are taken at their transverse frequencies."], "caution": "The crystal's structure or ground state is in some doubt; see the notes after the results.", "values": {"highest_mode_slope_cm-1_per_GPa": 2.9, "highest_mode_gruneisen_parameter": 0.27, "least_gruneisen_parameter_of_modes_from_50_cm-1": 0.18, "modes": [{"frequency_cm-1": 28, "symmetry": "E2", "allowed_in": "Raman", "gruneisen_parameter": null, "slope_cm-1_per_GPa": null, "kinetic_energy_and_motion": "Mo 46%, Se 39%, S 15%"}, {"frequency_cm-1": 50, "symmetry": "B1", "allowed_in": "neither Raman nor infrared", "gruneisen_parameter": null, "slope_cm-1_per_GPa": null, "kinetic_energy_and_motion": "Mo 47%, Se 38%"}, {"frequency_cm-1": 207, "symmetry": "E2", "allowed_in": "Raman", "gruneisen_parameter": 0.21, "slope_cm-1_per_GPa": 1.1, "kinetic_energy_and_motion": "Se 57%, S 28%, Mo 15%; stretches Mo–Se"}, {"frequency_cm-1": 208, "symmetry": "E1", "allowed_in": "Raman and infrared", "gruneisen_parameter": 0.3, "slope_cm-1_per_GPa": 1.5, "kinetic_energy_and_motion": "Se 58%, S 27%, Mo 15%; stretches Mo–Se"}, {"frequency_cm-1": 294, "symmetry": "B1", "allowed_in": "neither Raman nor infrared", "gruneisen_parameter": 0.18, "slope_cm-1_per_GPa": 1.3, "kinetic_energy_and_motion": "Se 60%, Mo 20%, S 20%; stretches Mo–Se"}, {"frequency_cm-1": 297, "symmetry": "A1", "allowed_in": "Raman and infrared", "gruneisen_parameter": 0.37, "slope_cm-1_per_GPa": 2.7, "kinetic_energy_and_motion": "Se 61%, Mo 21%, S 18%; stretches Mo–Se"}, {"frequency_cm-1": 353, "symmetry": "E2", "allowed_in": "Raman", "gruneisen_parameter": 0.25, "slope_cm-1_per_GPa": 2.2, "kinetic_energy_and_motion": "S 57%, Mo 38%; stretches Mo–S"}, {"frequency_cm-1": 353, "symmetry": "E1", "allowed_in": "Raman and infrared", "gruneisen_parameter": 0.28, "slope_cm-1_per_GPa": 2.4, "kinetic_energy_and_motion": "S 57%, Mo 38%; stretches Mo–S"}, {"frequency_cm-1": 441, "symmetry": "A1", "allowed_in": "Raman and infrared", "gruneisen_parameter": 0.25, "slope_cm-1_per_GPa": 2.7, "kinetic_energy_and_motion": "S 67%, Mo 32%; stretches Mo–S"}, {"frequency_cm-1": 442, "symmetry": "B1", "allowed_in": "neither Raman nor infrared", "gruneisen_parameter": 0.27, "slope_cm-1_per_GPa": 2.9, "kinetic_energy_and_motion": "S 66%, Mo 33%; stretches Mo–S"}], "bulk_modulus_GPa": 41, "percent_change_of_axes_for_1_percent_of_volume": {"a": 0.13, "c": 0.75}}, "structure": {"cell": {"a": 3.238, "c": 12.733}, "sites": [["Mo", "2b", "1/3", "2/3", 0], ["Se", "2b", "1/3", "2/3", 0.367], ["S", "2b", "1/3", "2/3", 0.6195]], "relaxed_in": "r²SCAN+rVV10", "starting_structure": "a calculated one from the Open Quantum Materials Database"}, "ground_state": {"method": "r²SCAN+rVV10", "program": "dft", "energy_above_hull_meV_per_atom": 6, "magnetic_order": "none"}, "notes_on_the_results": {"notes": ["A separate calculation of its harmonic spectrum, by frozen waves, found no imaginary mode at its own wavevectors.", "The remaining notes are on the crystal's structure and ground state.", "At its size, the gap in r²SCAN+rVV10 is typically 20 to 40% too narrow, by our tests, and can be under half the real one."]}, "run_times": {"this_property": ["r²SCAN+rVV10 relaxation in a fixed cell, 7 runs (6 atoms, 432 k-points): from 8 s (1 step) to 24 s (4 steps) on 4 vCPUs (AMD EPYC), summing to 1.7 min.", "r²SCAN+rVV10 finite-difference Γ-point phonons with their ground state, 3 runs (6 atoms, 243 k-points): 31 to 56 s each on 16 vCPUs (Intel Xeon), summing to 2.1 min.", "Together these used 41 vCPU-minutes."]}}